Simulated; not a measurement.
{"formula": "K2CeCoO4", "space_group": "I-4", "property": "relaxed structure and formation energy", "method": {"name": "r²SCAN+U (U = 1 eV on Ce and 2.3 eV on Co)", "program": "dft", "known_error": "On oxides and halides of Ce and uranium in our tests, it missed measured formation enthalpies by 0.04 eV per atom on average."}, "notes": ["A learned potential took the relaxation's first steps, and DFT finished it. No distortion of lower symmetry was looked for, except any that an order of spins or orbitals brings, so the crystal may be unstable against one.", "The hull is built from a list of measured and predicted phases of these elements, in the same method. Most of those were relaxed by a learned potential and then loosely by DFT, which in a few left the potential's cell as it was.", "The energies of the metals with a U, and of O₂, F₂ and Cl₂, each have a shift that is fitted to measured formation enthalpies.", "A label such as K1 counts that element's sites, in the structure's order.", "The formation energy is relative to bcc K, Ce's fitted energy, Co's fitted energy and O₂'s fitted energy.", "Our list of phases has no other structure of this formula, so none was compared.", "Its gap is called direct or indirect in the zone of the magnetic cell, which is twice as large as the crystal's primitive cell and folds its bands.", "In our tests on oxides, the gap in r²SCAN with a U missed measured ones by 0.5 eV on average, and was about as often too wide as too narrow.", "r²SCAN+U can choose the wrong magnetic order, or give one to a crystal that really has none."], "caution": "Some of these results are doubtful; see the notes after them.", "values": {"formation_energy_eV_per_atom": -2.196, "energy_above_hull_meV_per_atom": 130, "band_gap_eV": 1.57, "gap_is_direct": true, "least_direct_gap_eV": 1.57, "density_g_per_cm3": 4.08, "volume_Å3_per_atom": 17.34, "magnetic_order": "antiferromagnetic", "kind_of_order_is_decided_in_this_method": true, "net_moment_μB_per_formula_unit": 0.0, "dimensions_of_bonding": 3, "is_polar": false, "nearest_neighbours_Å": {"Co–O": 1.98, "Ce–O": 2.12, "K–O": 2.68}, "neighbours": {"K1": "8 O (4 at 2.72 and 4 at 3.29 Å)", "K2": "8 O (4 at 2.68 and 4 at 3.46 Å)", "Ce": "4 O at 2.12 Å [CeO₄ tetrahedron, angles 104 to 120°]", "Co": "4 O at 1.98 Å [CoO₄, with angles of 100 and 130°]", "O": "1 Co at 1.98 Å, 1 Ce at 2.12 Å and 4 K (2 at 2.68 to 2.72 and 2 at 3.29 to 3.46 Å)"}, "shortest_distances_of_other_pairs_Å": {"K–K": 3.57, "K–Ce": 3.57, "K–Co": 3.57, "Ce–Co": 3.57}, "lowest_mixture_of_other_formulas": [{"formula": "K2CeO3", "space_group": "C2/m", "share_of_atoms": 0.75, "formation_energy_eV_per_atom": -2.691, "structure_is_by_analogy": true}, {"formula": "CoO", "space_group": "P6_3mc", "share_of_atoms": 0.25, "formation_energy_eV_per_atom": -1.233, "structure_is_from": "the Materials Project"}], "energy_above_that_mixture_meV_per_atom": 130}, "structure": {"cell": {"a": 6.051, "c": 7.578}, "sites": [["K", "2a", 0, 0, 0], ["K", "2c", 0, 0.5, 0.25], ["Ce", "2b", 0, 0, 0.5], ["Co", "2d", 0, 0.5, 0.75], ["O", "8g", 0.1658, 0.2546, 0.64]], "relaxed_in": "r²SCAN+U (U = 1 eV on Ce and 2.3 eV on Co)", "before_relaxation": {"source": "a calculated one from the Alexandria database", "space_group": "I-4", "cell": {"a": 6.064, "c": 7.985}, "sites": [["K", "2a", 0, 0, 0], ["K", "2c", 0, 0.5, 0.25], ["Ce", "2b", 0, 0, 0.5], ["Co", "2d", 0, 0.5, 0.75], ["O", "8g", 0.1606, 0.2563, 0.6363]]}}, "notes_on_the_results": {"notes": ["Through its 4 O, Ce shares corners with 4 Co. Through its 4 O, Co shares corners with 4 Ce. That count leaves out K.", "The CoO in the mixture lies 4 meV per atom below its usual form, which is in space group Fm-3m (COD 1533087).", "Occupations of the f and d shells' natural orbitals, out of 1 for each spin, with U = 1 eV on Ce and 2.3 eV on Co: Ce, 0.12, 0.09, 0.08, 0.05, 0.03 × 3 in both spins; Co, majority 0.99 × 4, 0.98 and minority 0.98 × 2, 0.15, 0.09 × 2.", "The electrons with a U may settle in several states, and this is the lowest that a search found in this cell."]}, "run_times": {"relaxation_and_ground_state": ["The learned potential PET-OMat, first guess at the structure, which DFT may not use (8 atoms): 7 s on 4 vCPUs (AMD EPYC).", "r²SCAN+U single point, 11 runs: from 9 s (8 atoms, 4×4×4 k-mesh, light settings) to 81 s (16 atoms, 32 k-points, spin-polarised, light settings) on 4 vCPUs, summing to 5.6 min.", "r²SCAN+U single point (16 atoms, 144 k-points, spin-polarised): 40 s on 16 vCPUs (Intel Xeon).", "r²SCAN+U search for the lowest filling of the orbitals, 2 runs (spin-polarised, light settings): 12 s (8 atoms, 16 k-points) and 23 s (16 atoms, 8 k-points) on 4 vCPUs (Intel Xeon).", "r²SCAN+U relaxation (8 atoms, 4×4×4 k-mesh, spin-polarised, 6 steps): 51 s on 4 vCPUs (AMD EPYC).", "r²SCAN+U single point with band energies, 3 runs (16 atoms, 144 k-points, spin-polarised): from 31 s (bands at 11 k-points) to 46 s (bands at 54 k-points) on 16 vCPUs (Intel Xeon), summing to 2.0 min.", "Together these used 72 vCPU-minutes."]}}